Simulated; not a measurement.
{"formula": "K4Au2IBr", "space_group": "P2/m", "property": "band gap", "method": {"name": "HSE06, without phonons or spin–orbit coupling, but for the values that name the coupling", "program": "dft", "known_error": "In our tests on 150 semiconductors to which it gave 1 to 4 eV, HSE06 missed the measured gap by 0.3 eV on average, and was up to about 1 eV too narrow in ionic ones."}, "notes": ["The change that spin–orbit coupling makes to the gap is from HSE06 made self-consistent with it.", "In our tests on 16 gaps under 4 eV, HSE06 with the coupling was 0.2 eV narrower than measured on average, and it can be 1 eV narrower in an ionic crystal.", "Coordinates of k are in the reciprocal axes of the conventional cell."], "values": {"band_gap_eV": 3.17, "gap_type": "direct", "valence_top_at": "zone-boundary point k = (0.5, 0.5, 0)", "conduction_bottom_at": "zone-boundary point k = (0.5, 0.5, 0)", "least_direct_gap_eV": 3.17, "band_gap_with_spin_orbit_eV": 3.11, "least_direct_gap_with_spin_orbit_eV": 3.11}, "structure": {"cell": {"a": 8.166, "b": 4.712, "c": 8.226, "beta": 109.3}, "sites": [["K", "2m", 0.2618, 0, 0.7578], ["K", "2n", 0.2585, 0.5, 0.2488], ["Au", "1a", 0, 0, 0], ["Au", "1e", 0.5, 0.5, 0], ["I", "1f", 0, 0.5, 0.5], ["Br", "1g", 0.5, 0, 0.5]], "relaxed_in": "r²SCAN+rVV10", "starting_structure": "a calculated one from the Alexandria database"}, "ground_state": {"method": "r²SCAN+rVV10", "program": "dft", "energy_above_hull_meV_per_atom": 78, "band_gap_eV": 2.96, "band_gap_with_spin_orbit_eV": 2.86, "magnetic_order": "none"}, "run_times": {"this_property": ["HSE06 single point with band energies, 2 runs (8 atoms): 14 s (12 k-points, bands at 1 k-point) and 18 s (45 k-points, bands at 8 k-points) on 16 vCPUs (Intel Xeon).", "HSE06+SOC single point with band energies (8 atoms, 12 k-points, bands at 1 k-point): 47 s on 16 vCPUs (Intel Xeon).", "Together these used 21 vCPU-minutes."]}}